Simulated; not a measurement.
{"formula": "Hf2RuIr", "space_group": "Cmcm", "property": "orbital make-up of the electronic states", "method": {"name": "r²SCAN, with Löwdin's projections of the states", "program": "our DFT code", "known_error": "In our tests on 61 crystals, our DFT code and VASP agreed within 0.05 eV on a centre and 1 point on a share nine times in ten, but another choice of orbitals often changes a share by 10 to 60% of itself, and typically moves a centre by 0.1 eV, or by 0.3 for an early metal's d and 0.7 for a metal's p."}, "notes": ["Our DFT code projects the states on free atoms' orbitals, made orthogonal by Löwdin's method, and our own script averages over energy, so counts and shares are approximate.", "A shell's centre is the mean energy of the middle 80% of its filled states, over all its element's atoms, and its marks are the means around their 10% and 90% points. Its count includes its share of the bonds, so a formally empty shell has one too.", "Energies are from the Fermi level, and states are counted down to −12 eV, or −17 for Hf 5d. A shell may have gaps between its marks, so its centre is a mean and needn't be a level. Weight in a distant band can pull a mark far out, and the centre too.", "Densities of states are of both spins, and are converged to about 5%, except beside narrow peaks and in dips. Those at the Fermi level are averaged over about 0.1 eV, so beside a steep edge they take in its tail.", "The rest of the states lies in shells that aren't named, such as most elements' outer s, or in no orbital, as between the atoms. Most metals' empty p shells aren't projected on, so their neighbours' counts and shares take in part of that weight.", "These states are calculated without spin–orbit coupling, which would split Hf 5d and Ir 5d."], "structure": {"cell": {"a": 3.206, "b": 19.562, "c": 4.457}, "sites": [["Hf", "4c", 0, 0.0582, 0.25], ["Hf", "4c", 0, 0.8083, 0.25], ["Ru", "4c", 0, 0.4409, 0.25], ["Ir", "4c", 0, 0.6695, 0.25]], "relaxed_in": "r²SCAN", "starting_structure": "a calculated one from the Open Quantum Materials Database"}, "values": {"filled_shells": {"Hf 5d": {"electrons_per_atom": 2.9, "centre_eV": -2.84, "lower_mark_eV": -4.8, "upper_mark_eV": -0.6}, "Ru 4d": {"electrons_per_atom": 7.4, "centre_eV": -2.37, "lower_mark_eV": -4.3, "upper_mark_eV": -1.0}, "Ir 5d": {"electrons_per_atom": 8.0, "centre_eV": -3.22, "lower_mark_eV": -4.6, "upper_mark_eV": -1.6}}, "states_at_the_fermi_level_per_eV_per_atom": 0.47, "mean_states_per_eV_per_atom_in_ranges_from_the_fermi_level": {"−1.5 to 0 eV": 0.81, "−0.3 to 0 eV": 0.46, "0 to 0.3 eV": 0.4, "0 to 1.5 eV": 0.41}, "shares_at_the_fermi_level_percent": {"Hf 5d": 49, "Ru 4d": 16, "Ir 5d": 12, "the rest": 23}, "states_at_the_fermi_level_per_eV_per_atom_of_its_element": {"Hf 5d": 0.46, "Ru 4d": 0.31, "Ir 5d": 0.23}}, "ground_state": {"method": "r²SCAN", "program": "our DFT code", "energy_above_hull_meV_per_atom": 51, "magnetic_order": "none"}, "notes_on_the_results": {"notes": ["Within 1.5 eV of the Fermi level the density of states, per eV and atom and averaged over about 0.1 eV, is highest (1.25) at −1.35 eV. Within 1.5 eV of the Fermi level it is lowest (0.24) at +0.55 eV."]}, "run_times": {"this_property": ["Our DFT code, r²SCAN single point with density of states (8 atoms, 968 k-points, 6,615-point k-mesh for the density of states): 1.9 min on 16 vCPUs (Intel Xeon)."]}}